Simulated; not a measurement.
{"formula": "Pr2O3", "space_group": "P-3m1", "property": "the band gap in LAK, TASK, mTASK or HLE17, semilocal stand-ins for a hybrid", "method": {"name": "a meta-GGA made for gaps, starting from the crystal as relaxed in r²SCAN", "program": "VASP 6.6.1", "settings": {"functional": "LAK"}, "run_in": "LAK", "in_general": "Each meta-GGA is self-consistent on the ground state's structure and magnetic order, without spin–orbit coupling. In our tests against measured gaps, mean errors for s–p semiconductors and wide-gap insulators were: TASK +0.1 and −0.5 eV, mTASK +0.4 and +0.5, LAK −0.2 and −2.4, HLE17 −0.3 and −1.7, and r²SCAN −0.6 and −2.5. All were low for oxides with empty d shells, and TASK averaged −0.7 in oxides and fluorides. VASP gives the levels, and our own scripts find the band edges. Any check in GPAW calls Libxc through a wrapper of our own for LAK and HLE17, and makes some of its PAW files afresh.", "caveats": ["A structure of 1926 has it in P321. This is the accepted one, in P-3m1.", "Our PAW files hold the 4f electrons of Pr in the core, as those of a trivalent ion, so its 4f moments and levels are left out unless a method treats that shell by name."]}, "structure": {"cell": {"a": 3.895, "c": 6.087}, "sites": [["Pr", "2d", "1/3", "2/3", 0.2475], ["O", "1a", 0, 0, 0], ["O", "2d", "1/3", "2/3", 0.6453]], "relaxed_in": "r²SCAN", "starting_structure": "a calculated one from the Materials Project"}, "values": {"band_gap_in_LAK_in_eV": 4.28, "excess_of_the_least_direct_gap_over_the_band_gap_in_LAK_in_eV": 0.32}, "notes_on_the_results": {"notes": ["Band gap in LAK, by VASP, on the structure that r²SCAN gave: 4.28 eV, indirect, from Γ to K. The least direct gap is 4.60 eV, at K.", "Band gap in r²SCAN itself, by our DFT code in the ground state: 4.17 eV, indirect, from Γ to K."]}, "run_times": {"this_calculation": ["VASP, LAK ground state and band-edge search (5 atoms, 144 k-points): 45 s on 16 vCPUs (Intel Xeon)."]}}